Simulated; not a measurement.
{"material": "amorphous SiO₂/largely crystalline HfO₂ with an oxide layer of 75% W and 25% Mo", "family": "dipole layers between amorphous silica and largely crystalline hafnia", "design": {"dopant": "W", "codopant": "Mo", "share": 25}, "added_cations_1e14_per_cm2": {"Mo": 1.81, "W": 5.44}, "method": "Learned potentials made this structure. NEP89 quenched the two films, and PET-MAD relaxed them, and then, with every mass set to 25 u, melted the middle of the stack at 5000 K, held it at 3200 K for 4.5 ps, cooled it to 1400 K in 9 ps and then to 100 K, and relaxed it. r²SCAN at 500 eV (PAW, Γ point, dipole correction) then relaxed it for up to 12 steps, towards 0.12 eV/Å. Atoms tagged 0 stayed where the potentials put them, and those tagged 2 moved as one body. The undoped stacks' and crystalline oxides' values were calculated beforehand in the DFT code, with the same PAW files. A threshold shift is the vacuum step of a blank, which is the same stack with a layer of HfO₂, less this stack's.", "check_against_measurements": "This method missed its check: for six elements, differences between mean shifts were 0.32 V off, where 0.25 was allowed and predicting no change gives 0.44. That supports a large change's direction, and not its size. The other quantities are unchecked. No measured shift was compared for Mo. No measured shift was compared for W.", "limits": "There is no silicon channel, gate metal or fixed charge, and the layer was put at the interface by hand. The potentials have no explicit long-range electrostatics. PET-MAD's energies favour large dipoles more than r²SCAN's do, so it probably exaggerates differences between layers. The slab's free faces can set its gap. The melt's height is fixed by an assumed volume for each oxide, which the added thickness mostly repeats.", "note": "This is one small glass. Its step scatters from glass to glass by 0.6 to 1.2 V, depending on the layer, so only the mean of many is a prediction. A state's shares are as the DFT code divides it among the atoms, and another division would give other shares.", "zero_of_the_shifts": "The blank only adds HfO₂ to HfO₂, which should shift nothing, yet its vacuum step lies 0.26 ± 0.05 V from that of the stack with no layer, for an unknown cause. So the zero of these shifts is unsure by about that much, and those from the blank were mostly more negative than the measured ones. This layer's mean shift is negative from the blank and positive from the stack with no layer, so the calculation doesn't show which way it moves a threshold.", "threshold_shift_of_all_cells_V": {"mean": -0.197, "standard_error": 0.074, "cells": 125, "mean_from_the_stack_with_no_layer": 0.069}, "r2SCAN": {"vacuum_step_hafnia_less_silica_eV": -1.035, "slab_gap_eV": 2.506, "highest_filled_state_shares": {"O": 0.95, "Si": 0.0, "Hf": 0.05, "W": 0.0, "Mo": 0.0}, "lowest_empty_state_shares": {"O": 0.37, "Si": 0.03, "Hf": 0.0, "W": 0.0, "Mo": 0.6}, "threshold_shift_V": -0.584, "largest_force_left_eV_per_angstrom": 0.077, "dopants": {"Mo": {"effective_coordination_number": 4.19, "oxygen_bond_angstrom": 1.804, "share_of_its_oxygens_on_Si": 0.56, "share_of_its_oxygens_on_Hf": 0.11}, "W": {"effective_coordination_number": 4.4, "oxygen_bond_angstrom": 1.831, "share_of_its_oxygens_on_Si": 0.18, "share_of_its_oxygens_on_Hf": 0.64}}, "Si_O_Si_bridges": 42, "oxygens_on_one_Si": 12, "O_O_bonds": 0}, "structure_from_the_learned_potentials": {"cell_angstrom": [10.5, 10.5, 31.0], "elements": "O O O O O O Si Si O Si Si O Si Si O O O Si O O O O O Si O Si O O O O O O Si O O Si Si Si O Si O O O O Si O O O Si O O Si Si Si O Si O O O Si O Si O O O Si O O O Si O O O Hf O Hf O O Hf O O O O O Hf Hf O O O O O O Hf O Hf O O O O Hf O O O O O O Hf Hf Hf Hf O O Hf O O O Hf Hf O O O Hf O O O Hf Hf Hf O Hf O O O Hf Hf O O Hf O O O O O Hf O O O W W O O O O W O O Mo O W W O O O O O O O W O O Mo O O O O O", "tags": "01001011010111000000111110000110010111011001010100001110001000111111111121122112221212221211211211112221111212112222212221212222212112111211211111111111111111111111111111111111", "positions_angstrom": [[6.141, 8.973, 7.492], [8.13, 3.501, 10.938], [9.391, 1.949, 9.252], [10.166, 5.298, 6.446], [1.166, 7.727, 9.951], [6.963, 2.756, 8.604], [8.338, 3.212, 9.373], [2.138, 9.177, 12.532], [1.742, 6.793, 5.674], [4.57, 8.783, 10.668], [8.683, 5.002, 7.052], [8.514, 0.064, 11.275], [6.269, 3.303, 14.657], [2.712, 0.393, 14.862], [5.403, 3.307, 6.647], [3.148, 7.397, 7.851], [1.824, 9.548, 8.175], [3.17, 6.574, 6.446], [3.683, 3.306, 8.624], [4.172, 9.455, 9.241], [5.846, 9.712, 11.143], [7.065, 3.426, 13.266], [9.281, 7.35, 10.726], [3.536, 3.554, 10.266], [4.855, 7.237, 10.341], [0.199, 6.823, 6.196], [8.494, 9.266, 6.768], [4.538, 7.1, 5.718], [6.724, 8.22, 5.197], [3.597, 2.155, 11.122], [9.793, 3.735, 12.992], [7.877, 6.436, 6.831], [0.592, 8.653, 8.762], [2.124, 4.253, 10.689], [10.077, 9.801, 9.245], [9.007, 0.39, 9.737], [0.308, 7.323, 11.24], [5.209, 6.038, 15.227], [7.638, 0.006, 9.006], [7.957, 6.806, 11.479], [5.391, 5.473, 19.936], [3.407, 5.007, 6.698], [8.854, 4.558, 8.626], [8.271, 5.67, 12.565], [5.357, 8.448, 6.135], [5.137, 4.438, 14.905], [4.016, 9.436, 6.477], [2.921, 1.502, 13.69], [8.147, 7.855, 5.986], [7.968, 3.675, 6.367], [6.979, 1.038, 6.659], [7.304, 10.127, 7.48], [2.485, 1.498, 12.11], [5.463, 5.8, 10.06], [4.006, 7.014, 14.839], [4.506, 4.257, 7.613], [0.11, 7.644, 7.598], [5.345, 5.358, 8.527], [7.449, 8.138, 12.217], [3.329, 9.028, 7.926], [9.567, 7.525, 5.218], [6.842, 2.643, 6.995], [6.042, 8.86, 15.566], [5.449, 6.453, 16.817], [3.436, 8.531, 11.822], [7.271, 9.723, 11.939], [4.724, 4.556, 10.817], [2.181, 9.529, 14.132], [7.016, 6.047, 10.417], [8.297, 4.061, 12.445], [0.773, 8.318, 12.414], [2.008, 0.038, 11.668], [10.323, 3.599, 25.801], [1.512, 0.951, 21.467], [1.08, 5.308, 20.089], [10.321, 10.289, 24.276], [5.071, 9.171, 23.989], [8.69, 4.481, 20.473], [5.05, 6.44, 21.675], [5.071, 6.449, 23.79], [5.072, 3.919, 23.98], [6.819, 3.6, 25.799], [7.451, 1.746, 19.75], [8.571, 9.174, 23.983], [5.264, 1.104, 21.693], [6.821, 5.038, 24.27], [10.324, 6.405, 25.741], [10.319, 1.156, 25.753], [10.15, 0.058, 17.258], [1.57, 9.169, 23.984], [6.694, 0.508, 17.079], [10.272, 10.453, 22.168], [1.57, 7.697, 25.373], [3.406, 0.276, 22.14], [3.181, 2.726, 19.259], [8.572, 3.924, 23.987], [6.766, 10.403, 22.186], [1.788, 1.018, 16.02], [10.435, 5.31, 22.23], [6.242, 7.114, 18.88], [5.079, 1.198, 23.792], [8.571, 6.452, 23.787], [3.318, 8.845, 25.803], [8.587, 9.855, 20.308], [2.45, 7.043, 16.977], [10.329, 8.115, 18.883], [6.719, 3.798, 20.433], [1.571, 2.45, 25.378], [0.017, 3.595, 19.824], [5.07, 7.698, 25.376], [1.095, 2.314, 11.956], [0.512, 0.229, 19.67], [10.323, 5.036, 24.27], [3.322, 6.403, 25.745], [1.576, 6.446, 23.787], [10.319, 8.846, 25.8], [3.321, 10.283, 24.275], [3.964, 8.28, 16.444], [6.82, 6.406, 25.744], [6.822, 8.847, 25.802], [8.572, 1.204, 23.792], [8.611, 6.163, 21.66], [1.573, 3.917, 23.983], [7.584, 7.989, 17.549], [3.322, 3.597, 25.8], [3.322, 5.035, 24.27], [8.57, 7.702, 25.372], [5.073, 2.452, 25.374], [3.324, 1.155, 25.744], [8.442, 1.03, 21.595], [1.567, 1.197, 23.795], [9.289, 3.357, 18.043], [2.859, 0.737, 19.739], [6.821, 10.29, 24.277], [3.394, 9.195, 19.78], [10.055, 7.668, 21.551], [2.53, 7.156, 19.678], [8.572, 2.451, 25.378], [7.291, 7.278, 20.582], [4.854, 2.736, 20.442], [6.826, 1.157, 25.752], [4.66, 8.196, 20.988], [3.266, 5.65, 22.085], [1.475, 6.608, 21.596], [7.416, 3.377, 15.805], [2.342, 9.558, 17.825], [7.244, 10.378, 13.469], [5.804, 10.452, 14.642], [10.212, 9.093, 20.288], [8.5, 5.736, 16.212], [1.224, 2.362, 18.351], [1.668, 8.969, 21.022], [0.506, 5.845, 11.819], [7.978, 4.278, 17.334], [4.729, 10.123, 13.38], [7.547, 5.551, 18.511], [1.019, 4.143, 12.288], [10.003, 2.237, 21.137], [1.187, 0.538, 17.766], [1.939, 5.941, 18.309], [3.071, 4.543, 18.292], [4.004, 10.315, 15.741], [1.893, 2.868, 20.831], [2.057, 4.349, 13.571], [6.537, 3.336, 18.237], [5.372, 0.117, 19.714], [6.874, 2.494, 21.991], [6.068, 1.32, 18.465], [4.694, 8.388, 18.317], [5.644, 1.818, 14.791], [7.691, 7.41, 15.844], [4.444, 1.879, 17.854], [0.428, 5.316, 17.722], [8.844, 8.309, 15.043], [6.615, 6.55, 14.538], [6.765, 5.222, 22.148]]}, "structure_after_r2SCAN": {"cell_angstrom": [10.5, 10.5, 31.0], "elements": "O O O O O O Si Si O Si Si O Si Si O O O Si O O O O O Si O Si O O O O O O Si O O Si Si Si O Si O O O O Si O O O Si O O Si Si Si O Si O O O Si O Si O O O Si O O O Si O O O Hf O Hf O O Hf O O O O O Hf Hf O O O O O O Hf O Hf O O O O Hf O O O O O O Hf Hf Hf Hf O O Hf O O O Hf Hf O O O Hf O O O Hf Hf Hf O Hf O O O Hf Hf O O Hf O O O O O Hf O O O W W O O O O W O O Mo O W W O O O O O O O W O O Mo O O O O O", "tags": "01001011010111000000111110000110010111011001010100001110001000111111111121122112221212221211211211112221111212112222212221212222212112111211211111111111111111111111111111111111", "positions_angstrom": [[6.141, 8.973, 7.492], [8.136, 3.515, 10.934], [9.391, 1.949, 9.252], [10.166, 5.298, 6.446], [1.201, 7.743, 9.946], [6.963, 2.756, 8.604], [8.339, 3.211, 9.373], [2.179, 9.199, 12.556], [1.742, 6.793, 5.674], [4.581, 8.778, 10.668], [8.683, 5.002, 7.052], [8.522, 0.086, 11.269], [6.349, 3.384, 14.685], [2.7, 0.464, 14.884], [5.403, 3.307, 6.647], [3.148, 7.397, 7.851], [1.824, 9.548, 8.175], [3.17, 6.574, 6.446], [3.683, 3.306, 8.624], [4.172, 9.455, 9.241], [5.867, 9.698, 11.137], [7.152, 3.454, 13.297], [9.333, 7.365, 10.726], [3.597, 3.558, 10.274], [4.849, 7.228, 10.336], [0.199, 6.823, 6.196], [8.494, 9.266, 6.768], [4.538, 7.1, 5.718], [6.724, 8.22, 5.197], [3.661, 2.158, 11.125], [9.852, 3.76, 12.96], [7.877, 6.436, 6.831], [0.592, 8.653, 8.762], [2.213, 4.288, 10.709], [10.077, 9.801, 9.245], [9.011, 0.393, 9.732], [0.36, 7.341, 11.248], [5.261, 6.136, 15.174], [7.638, 0.006, 9.006], [7.999, 6.834, 11.466], [5.287, 5.642, 19.946], [3.407, 5.007, 6.698], [8.854, 4.558, 8.626], [8.303, 5.69, 12.542], [5.357, 8.448, 6.135], [5.218, 4.529, 14.886], [4.016, 9.436, 6.477], [2.939, 1.548, 13.694], [8.147, 7.855, 5.986], [7.968, 3.675, 6.367], [6.979, 1.038, 6.659], [7.304, 10.127, 7.48], [2.535, 1.519, 12.11], [5.497, 5.808, 10.056], [4.057, 7.099, 14.756], [4.506, 4.257, 7.613], [0.11, 7.644, 7.598], [5.345, 5.358, 8.527], [7.506, 8.164, 12.219], [3.329, 9.028, 7.926], [9.567, 7.525, 5.218], [6.842, 2.643, 6.995], [6.091, 8.974, 15.548], [5.43, 6.591, 16.765], [3.469, 8.536, 11.845], [7.289, 9.738, 11.937], [4.809, 4.537, 10.815], [2.21, 9.578, 14.154], [7.047, 6.103, 10.391], [8.355, 4.083, 12.435], [0.814, 8.345, 12.42], [2.064, 0.054, 11.684], [10.196, 3.748, 25.81], [1.398, 1.068, 21.483], [0.913, 5.469, 20.004], [10.194, 10.438, 24.284], [4.945, 9.32, 23.997], [8.561, 4.615, 20.533], [4.91, 6.598, 21.681], [4.944, 6.598, 23.798], [4.945, 4.068, 23.988], [6.693, 3.749, 25.807], [7.368, 1.908, 19.81], [8.444, 9.323, 23.991], [5.132, 1.256, 21.709], [6.695, 5.187, 24.278], [10.197, 6.554, 25.749], [10.192, 1.305, 25.761], [10.012, 0.284, 17.184], [1.444, 9.318, 23.992], [6.649, 0.628, 17.163], [10.146, 10.56, 22.168], [1.444, 7.846, 25.381], [3.287, 0.432, 22.171], [3.071, 2.871, 19.239], [8.446, 4.073, 23.995], [6.637, 10.556, 22.194], [1.754, 1.1, 16.009], [10.341, 5.415, 22.203], [6.177, 7.28, 18.91], [4.952, 1.347, 23.8], [8.445, 6.601, 23.795], [3.192, 8.994, 25.812], [8.463, 10.01, 20.31], [2.482, 7.196, 16.945], [10.2, 8.327, 18.855], [6.593, 3.953, 20.482], [1.445, 2.599, 25.386], [-0.096, 3.717, 19.978], [4.944, 7.847, 25.384], [1.158, 2.339, 11.916], [0.353, 0.447, 19.648], [10.197, 5.185, 24.278], [3.195, 6.552, 25.753], [1.449, 6.596, 23.795], [10.193, 8.996, 25.808], [3.195, 10.432, 24.283], [4.006, 8.335, 16.378], [6.694, 6.555, 25.752], [6.695, 8.996, 25.81], [8.446, 1.353, 23.8], [8.501, 6.317, 21.677], [1.447, 4.066, 23.991], [7.546, 8.101, 17.579], [3.196, 3.746, 25.808], [3.196, 5.184, 24.278], [8.444, 7.851, 25.38], [4.946, 2.601, 25.382], [3.197, 1.304, 25.753], [8.314, 1.172, 21.621], [1.441, 1.346, 23.803], [9.29, 3.578, 18.14], [2.768, 0.896, 19.767], [6.695, 10.439, 24.285], [3.282, 9.356, 19.731], [9.978, 7.789, 21.498], [2.374, 7.326, 19.672], [8.445, 2.6, 25.387], [7.205, 7.443, 20.608], [4.752, 2.879, 20.431], [6.699, 1.306, 25.76], [4.528, 8.337, 20.971], [3.135, 5.786, 22.076], [1.352, 6.715, 21.554], [7.463, 3.47, 15.86], [2.184, 9.719, 17.886], [7.248, 10.422, 13.451], [5.802, 10.543, 14.608], [10.099, 9.276, 20.275], [8.468, 5.863, 16.27], [1.151, 2.509, 18.325], [1.55, 9.222, 20.978], [0.579, 5.87, 11.823], [7.948, 4.429, 17.395], [4.733, 10.201, 13.345], [7.459, 5.704, 18.544], [1.089, 4.163, 12.291], [9.909, 2.384, 21.303], [1.052, 0.701, 17.748], [1.832, 6.124, 18.254], [2.924, 4.684, 18.282], [4.016, 10.404, 15.735], [1.78, 3.009, 20.825], [2.108, 4.34, 13.594], [6.496, 3.482, 18.269], [5.276, 0.269, 19.731], [6.732, 2.65, 22.035], [5.991, 1.476, 18.507], [4.632, 8.526, 18.288], [5.698, 1.904, 14.78], [7.694, 7.548, 15.871], [4.378, 2.031, 17.861], [0.341, 5.667, 17.541], [8.905, 8.423, 15.132], [6.674, 6.662, 14.527], [6.638, 5.387, 22.156]]}, "run_times": ["melt and quench of 2 cells with the learned potential PET-MAD, 64 runs (176 atoms): 2,081 to 5,469 s each on 4 vCPUs (AMD EPYC, Intel Xeon).", "r²SCAN relaxation, 127 runs (176 atoms): 154 to 815 s each on 16 vCPUs (AMD EPYC, Intel Xeon).", "HSE06 single point, 4 runs (176 atoms): 682 to 804 s each on 16 vCPUs (AMD EPYC, Intel Xeon)."]}